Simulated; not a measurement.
{"formula": "La2B3C2", "space_group": "Cmmm", "property": "plasma frequency and Fermi velocity", "method": {"name": "r²SCAN", "program": "The DFT code and BoltzTraP2 26.3.1", "known_error": "In our tests on 28 metals, its plasma frequencies missed the measured ones by 13% in the median and were mostly too high, most of all in the magnets Fe and FeSn, at 1.7 and 2.6 times the measured."}, "notes": ["BoltzTraP2 interpolated the bands from 351 irreducible k-points. The sums over the Fermi surface are at 300 K, without spin–orbit coupling. The plasma frequency is Drude's, unscreened. All electrons are taken to have one mean free path λ, which isn't calculated. Correlations that make electrons heavier are left out."], "caution": "The crystal's structure or ground state is in some doubt; see the notes after the results.", "structure": {"cell": {"a": 3.577, "b": 13.728, "c": 4.012}, "sites": [["La", "4i", 0, 0.131, 0], ["B", "2c", 0.5, 0, 0.5], ["B", "4j", 0, 0.2841, 0.5], ["C", "4j", 0, 0.3952, 0.5]], "relaxed_in": "r²SCAN", "starting_structure": "a calculated one, made by putting other elements into a structure from the Materials Project or the Crystallography Open Database and relaxing it with the learned potential PET-OMat"}, "values": {"plasma_frequency_eV": 4.26, "rms_fermi_velocity_1e5_m_per_s": 5.3, "resistivity_times_mean_free_path_1e-16_ohm_m2": 15.1, "lowest_plasma_frequency_eV": 3.71, "highest_plasma_frequency_eV": 5.17, "resistivity_times_mean_free_path_along_best_axis_1e-16_ohm_m2": 10.6, "resistivity_times_mean_free_path_along_worst_axis_1e-16_ohm_m2": 20.5}, "ground_state": {"method": "r²SCAN", "program": "dft", "energy_above_hull_meV_per_atom": 45, "magnetic_order": "none"}, "notes_on_the_results": {"notes": ["The plasma frequency is 5.17 eV along b, 3.72 along a and 3.71 along c, with a root mean square of 4.26. On their own k-mesh, these sums have 0.35 states per eV and atom at the Fermi level.", "The resistivity times λ is 10.6 × 10⁻¹⁶ Ω m² along b, 18.1 along c and 20.5 along a, with a harmonic mean of 15.1.", "The remaining notes are on the crystal's structure and ground state.", "Another structure of this formula, one from Alexandria in space group P2/m, lies 9 meV per atom below the crystal."]}, "run_times": {"this_property": ["r²SCAN single point with band energies (7 atoms, 450 k-points, bands at 135 k-points): 12 s on 4 vCPUs (AMD EPYC).", "r²SCAN single point with band energies, 2 runs (7 atoms, 450 k-points): 7 s (bands at 351 k-points) and 9 s (bands at 320 k-points) on 16 vCPUs (AMD EPYC).", "BoltzTraP2, band interpolation and Boltzmann transport, 2 runs (7 atoms, 3 bands): 4 s (135 irreducible k-points) and 5 s (351 irreducible k-points) on 4 vCPUs (AMD EPYC).", "Together these used 5.7 vCPU-minutes."]}}